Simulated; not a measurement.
{"formula": "C14H28Cu2O20", "space_group": "P-1", "property": "magnetic ground state among collinear orders", "method": {"name": "r²SCAN+rVV10", "program": "dft", "known_error": "On insulators without a U in our tests, it told rightly whether a magnet has a net moment or is an antiferromagnet in 124 of 135, missed measured ordered moments by 0.4 μB on average, and gave an order to 9 of 22 that really have none. Its competing phases and elements may have used one too. Put on one zero, their energies agreed within 0.13 meV per atom in nine of ten, but about one magnetic run in fifty ended in another state."}, "notes": ["The formula unit of a net moment is CuH₁₄C₇O₁₀.", "The moments are spins alone, and a site's is that within a sphere whose radius is about 0.4 of its atom's shortest bond.", "A label such as O1 counts that element's sites, in the structure's order.", "r²SCAN binds monovalent Cu in oxides too weakly against divalent Cu and the metal, by about 0.1 eV for each Cu atom in our test against measurement. So it makes Cu₂O unstable against CuO and Cu, though the real one is stable.", "Without a U, the gap in r²SCAN+rVV10 of a compound with moments on an open d shell can be several times too narrow."], "caution": "Some of these results are doubtful; see the notes after them.", "values": {"magnetic_order": "ferromagnetic", "kind_of_order_is_decided_in_this_method": false, "net_moment_μB_per_formula_unit": 1.0, "magnetisation_T": 0.044, "site_moments_μB": {"Cu": 0.73, "O1": 0.03, "O4": 0.05, "O10": 0.03}, "list_of_orders": [{"order": "spins opposed in all of the Cu–Cu pairs at 4.96 Å, none at 5.08 Å and none at 8.73 Å", "energy_meV_per_magnetic_atom": -0.6}, {"order": "spins opposed in all of the Cu–Cu pairs at 4.96 Å, none at 5.08 Å and all at 8.73 Å", "energy_meV_per_magnetic_atom": -0.6}, {"order": "spins opposed in none of the Cu–Cu pairs at 4.96 Å, all at 5.08 Å and none at 8.73 Å", "energy_meV_per_magnetic_atom": -0.4}, {"order": "spins opposed in none of the Cu–Cu pairs at 4.96 Å, all at 5.08 Å and all at 8.73 Å", "energy_meV_per_magnetic_atom": -0.4}, {"order": "parallel spins", "energy_meV_per_magnetic_atom": 0}]}, "structure": {"cell": {"a": 7.166, "b": 8.143, "c": 9.439, "alpha": 83.87, "beta": 79.03, "gamma": 76.42}, "sites": [["Cu", "2i", 0.2109, 0.2045, 0.4143], ["H", "2i", -0.0373, 0.6109, 0.9186], ["H", "2i", 0.0736, 0.7248, 0.7169], ["H", "2i", 0.0886, 0.8919, 0.6164], ["H", "2i", 0.1034, 0.4938, 0.8058], ["H", "2i", 0.2105, 0.4931, 0.2719], ["H", "2i", 0.3107, 0.6398, 0.8959], ["H", "2i", 0.3469, 0.2575, 0.8649], ["H", "2i", 0.3882, 0.6719, 0.0303], ["H", "2i", 0.409, 0.113, 0.1005], ["H", "2i", 0.3806, 0.3609, 0.1839], ["H", "2i", 0.3429, 0.4696, 0.6151], ["H", "2i", 0.464, 0.58, 0.3202], ["H", "2i", 0.4845, 0.6919, 0.5875], ["H", "2i", 0.4694, 0.8485, 0.4678], ["C", "2i", 0.0178, 0.9588, 0.069], ["C", "2i", 0.1092, 0.1446, 0.8572], ["C", "2i", 0.1137, 0.2109, 0.7031], ["C", "2i", 0.1788, 0.983, 0.126], ["C", "2i", 0.2649, 0.8718, 0.2458], ["C", "2i", 0.2527, 0.1764, 0.9222], ["C", "2i", 0.287, 0.0957, 0.0561], ["O", "2i", 0.0534, 0.7817, 0.6213], ["O", "2i", 0.0956, 0.5864, 0.8679], ["O", "2i", 0.1166, 0.363, 0.6696], ["O", "2i", 0.132, 0.1027, 0.6099], ["O", "2i", 0.2501, 0.3751, 0.2486], ["O", "2i", 0.2912, 0.7139, 0.2363], ["O", "2i", 0.3222, 0.9397, 0.3383], ["O", "2i", 0.4156, 0.6789, 0.9251], ["O", "2i", 0.4313, 0.5159, 0.6566], ["O", "2i", 0.4725, 0.2001, 0.4461]], "relaxed_in": "r²SCAN+rVV10", "starting_structure": "a measured one from the Crystallography Open Database"}, "ground_state": {"method": "r²SCAN+rVV10", "program": "dft", "energy_above_hull_meV_per_atom": 99}, "notes_on_the_results": {"notes": ["By their coarse meshes of k-points, the list's energies can be several meV off.", "The lowest orders that were compared lie within 1 meV per magnetic atom of each other, so in this method the crystal would order only below about 10 K, if at all, unless other pairs of spins couple more strongly.", "The crystal's relaxation moved far from the starting structure.", "Its volume ends 11% smaller than in the measured structure from which it began. The calculation leaves out thermal and zero-point expansion.", "The magnetic order is undecided, since the lowest states are too close to rank with confidence. One of them has opposed spins and no net moment, and the values are for another.", "No state is clearly lower than this one, of those found from 17 collinear starts. The list's distances and energies, per Cu, are from rougher runs with fewer k-points, on the structure relaxed from parallel spins. With the full k-points, and relaxed only where that promised a gain, the best other state lies 0.6 meV per Cu lower. That is so slight that parallel spins are shown by convention. The gap depends on the order: in r²SCAN+rVV10 and on the same k-points, another state, with opposed spins and no net moment, has a gap that is 0.09 eV wider. The list leaves out further states, from −0.2 up."]}}